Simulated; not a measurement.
{"formula": "Sr3Fe3TaSi2O14", "space_group": "P321", "property": "surface energy and band edges", "of": {"face": "(1 0 -1 1)", "terminations": ["O (out of FeO2), with SrO at 0.27 Å beneath it as cut", "FeO (out of FeO2), with O at 0.22 Å beneath it as cut"]}, "method": {"name": "r²SCAN+U (U = 2.5 eV on Fe) on a slab", "program": "dft"}, "notes": ["The cut shares one plane's atoms unevenly between the two sides, and a face that ends in a whole plane can have very different values.", "The cut breaks 13.5 Sr–O (2.55 to 2.94 Å) and 5.4 Fe–O (1.87 to 1.91 Å) bonds per nm², for the two new faces together.", "The slab's two sides differ, so its energy and stress are their means, and any pair of numbers is in the order of the terminations.", "With a U, the d or f electrons at a face may have several states, and no other was sought.", "The slab is bare and stoichiometric. A learned potential (PET-OMat) chose its cut and starting positions, from which r²SCAN+U relaxed it, with its middle held.", "The values leave out spin–orbit coupling.", "The remaining notes are on the crystal's structure and ground state.", "In our tests on oxides, the gap in r²SCAN with a U missed measured ones by 0.5 eV on average, and was about as often too wide as too narrow.", "r²SCAN+U can choose the wrong magnetic order, or give one to a crystal that really has none."], "caution": "The crystal's structure or ground state is in some doubt; see the notes after the results.", "values": {"mean_surface_energy_J_per_m2": null, "ionisation_energy_eV": null, "electron_affinity_eV": null}, "structure": {"cell": {"a": 8.33, "c": 5.141}, "sites": [["Sr", "3e", 0.43, 0, 0], ["Fe", "3f", 0.751, 0, 0.5], ["Ta", "1a", 0, 0, 0], ["Si", "2d", "1/3", "2/3", 0.4606], ["O", "2d", "1/3", "2/3", 0.7718], ["O", "6g", 0.0859, 0.2191, 0.77], ["O", "6g", 0.1671, 0.6922, 0.3288]], "relaxed_in": "r²SCAN+U (U = 2.5 eV on Fe)", "starting_structure": "a calculated one from the Materials Cloud three-dimensional crystals database, as copied in the data set Massive Atomic Diversity", "slab": {"atoms": 115, "thickness_A": 20.9, "surface_cell": {"a": 8.33, "b": 9.78, "gamma": 115.1}}}, "ground_state": {"method": "r²SCAN+U", "program": "dft", "energy_above_hull_meV_per_atom": 10, "magnetic_order": "ferrimagnetic", "kind_of_order_is_decided_in_this_method": false}, "notes_on_the_results": {"notes": ["The slab, or the cell that it's set against, may not have kept the crystal's state of spins and orbitals, since the slab has under a quarter of that cell's gap. More than 3.5 Å below the face, neighbouring atoms move 0.5 Å against each other as the slab relaxes, so it may no longer be a piece of this crystal. So its figures are unreliable, and none is given as a value.", "The remaining notes are on the crystal's structure and ground state.", "The magnetic order is undecided, since most of the net moment is that of Fe spins, alone or in chains or layers, on which the other spins' couplings largely cancel, and no order was obtained that differs only in that these alternate.", "A non-collinear magnetic order, of which none was calculated, is likely to be lower.", "In its magnetic order, a distortion shifts atoms by up to 0.01 Å, which is averaged out in the structure that is given."], "on_the_method": {"known_error": "None applies, since it gives no value."}}, "run_times": {"this_property": ["The learned potential PET-OMat, first guess at the structure, which DFT may not use (23 atoms): 10 s on 4 vCPUs (AMD EPYC).", "The learned potential PET-OMat, screening and relaxations of candidate slabs, 4 runs: from 99 s (at most 96 atoms, 1 face) to 8.0 min (at most 96 atoms, 9 faces) on 16 vCPUs, summing to 19 min.", "r²SCAN+U relaxation in a fixed cell, 6 runs (spin-polarised, cell with vacuum): from 88 s (46 atoms, 8 k-points, 7 steps) to 18 min (115 atoms, 20 k-points, 6 steps) on 16 vCPUs (AMD EPYC), summing to 46 min.", "r²SCAN+U relaxation in a fixed cell (115 atoms, 24 k-points, spin-polarised, cell with vacuum, 8 steps): 13 min on 32 vCPUs (AMD EPYC).", "r²SCAN+U single point, 16 runs (spin-polarised): from 17 s (23 atoms, 48 k-points) to 32 min (115 atoms, 42 k-points, cell with vacuum) on 16 vCPUs (AMD EPYC), summing to 2.0 h.", "r²SCAN+U single point (115 atoms, 42 k-points, spin-polarised, cell with vacuum): 10 min on 32 vCPUs (AMD EPYC).", "r²SCAN+U single point with band energies (115 atoms, 42 k-points, bands at 17 k-points, spin-polarised, cell with vacuum): 13 min on 32 vCPUs (AMD EPYC).", "r²SCAN+U single point with band energies (115 atoms, 44 k-points, bands at 22 k-points, spin-polarised, cell with vacuum): 30 min on 16 vCPUs (AMD EPYC).", "r²SCAN+U single point with band energies, 2 runs (23 atoms, bands at 1 k-point, spin-polarised): 32 s (30 k-points) and 36 s (32 k-points) on 4 vCPUs (AMD EPYC).", "HSE06 single point with band energies (23 atoms, 32 k-points, bands at 1 k-point, spin-polarised): 79 s on 16 vCPUs (AMD EPYC).", "HSE06 single point (69 atoms, 8 k-points, spin-polarised, cell with vacuum): 8.9 min on 32 vCPUs (AMD EPYC).", "Together these used 82 vCPU-hours.", "These runs were for 4 cuts of its faces together."]}}